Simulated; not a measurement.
{"formula": "Y3IrO6", "space_group": "R-3", "property": "point defect", "of": {"defect": "Y vacancy"}, "method": {"name": "r²SCAN supercell at one k-point, searched from several starting structures in PBEsol, corrected for its size, and set against HSE06's band edges", "program": "VASP 6.6.1, with our DFT code for the band edges and the permittivity, and pydefect 0.10.1 for the correction", "known_error": "This sort of defect wasn't checked systematically, but donors' levels deeper than 0.1 eV were 0.4 eV from measured ones on average, and anion vacancies' 0.6 eV; formation energies were 0.5 eV off for Schottky and Frenkel pairs, nearly all in halides, and a like calculation of neutral oxygen vacancies was 0.8 eV off."}, "notes": ["Charges from +1 to −3 were calculated, in a supercell of 60 atoms whose images lie 9.7 Å apart. There, at one mean-value k-point, away from Γ, VASP relaxed 42 defect structures with PBEsol, and then, with r²SCAN, the best at each charge that the defect held. A relaxation stops, often at its first step in the second functional, once it is predicted to gain under 4 meV more in the first or 8 meV in the second, and that gain is counted. One that runs out of steps may have up to 50 meV left. The size correction (after Kumagai and Oba) uses a static permittivity of 13.2 to 13.6 by axis.", "At a charge of −1 or above, the vacancy's holes can bond the anions around it in many ways. So further starting structures brought those anions together, or moved one towards the empty site. The most promising new structures, if any, were also relaxed in r²SCAN, and count where it finds them clearly lower. A still lower one isn't ruled out.", "The remaining notes are on the crystal's structure and ground state.", "In our tests on compounds of Rh, Ir, Pd, Pt or Au with oxygen or a halogen, the gap in r²SCAN was typically 30 to 50% narrower than HSE06's, which may itself be too wide.", "With spin–orbit coupling a gap in r²SCAN is usually too narrow, so it needn't be nearer the real one than the gap without."], "caution": "Some of these results are doubtful; see the notes after them.", "values": {"host_band_gap_eV": 3.85, "stable_charges": [0, -1, -2, -3], "further_charges_may_be_stable": true, "transition_levels": [{"charges": "0/-1", "above_valence_band_eV": null, "below_conduction_band_eV": null}, {"charges": "-1/-2", "above_valence_band_eV": 1.31, "below_conduction_band_eV": 2.54}, {"charges": "-2/-3", "above_valence_band_eV": 1.75, "below_conduction_band_eV": 2.1}], "formation_energy_with_fermi_level_at_valence_band_top_eV": {"0": null, "-1": 2.17, "-2": 3.48, "-3": 5.23}, "formation_energy_with_fermi_level_in_mid_gap_eV": -0.55, "growth_for_these_energies": {"favours_the_defect": "most", "chemical_potentials_from_elements_at_0_K_eV": {"Y": -7.44}, "in_equilibrium_with": ["the phases into which the crystal would decompose, in its place", "elemental Ir", "solid Y₂O₃ from the Materials Project", "solid Y₂Ir₂O₇ from the Materials Project"]}, "unpaired_electrons": {"-1": 2, "-2": 1, "-3": 0}, "capture_of_a_carrier": {"charge_before": -2, "captures": "electron", "zero_phonon_line_eV": 2.1, "relaxation_energy_eV": 0.52, "mean_phonon_energy_meV": 73, "huang_rhys_factor": 7.2, "classical_barrier_to_nonradiative_capture_eV": 1.18, "emission_peak_if_radiative_eV": 1.58, "emission_width_at_300_K_eV": 0.49}}, "structure": {"cell": {"a": 9.669, "c": 9.996}, "sites": [["Y", "18f", 0.0464, 0.267, 0.1865], ["Ir", "3a", 0, 0, 0], ["Ir", "3b", 0, 0, 0.5], ["O", "18f", 0.0305, 0.197, 0.8939], ["O", "18f", 0.0366, 0.2094, 0.4017]], "relaxed_in": "r²SCAN", "starting_structure": "a calculated one from the Alexandria database"}, "ground_state": {"method": "r²SCAN", "program": "our DFT code", "energy_above_hull_meV_per_atom": 78, "magnetic_order": "none"}, "notes_on_the_results": {"notes": ["Aligned by the mean electrostatic potential, HSE06's valence-band top lies 0.87 eV below r²SCAN's, and its conduction-band bottom 0.56 eV above r²SCAN's, whose gap is 2.42 eV with the supercell's settings. These values leave out spin–orbit coupling, which narrows the ground state's gap by 0.21 eV. Unless it is said below, a deep level stays put while those edges move, so its depth changes by that edge's shift.", "The level (0/−1) isn't given: a further hole may well be held like the one before it, but this method can't show how deeply. It isn't known whether the defect can turn positive.", "At a charge of −3, its 6 nearest O (at first 2.21 to 2.33 Å away) move by 0.1 to 0.4 Å outwards. At a charge of −2, with one unpaired electron and 56% of the atoms' spin on one Ir, its 6 nearest O (at first 2.21 to 2.33 Å away) move by 0.1 to 0.4 Å outwards. At a charge of −1, with two unpaired electrons and 69% of the atoms' spin on two Ir, its 6 nearest O (at first 2.21 to 2.33 Å away) move by 0.1 to 0.4 Å outwards.", "These energies put the crystal 78 meV per atom above its competing phases of other formulas, so it is taken as level with them, which narrows the chemical potentials' range or fixes them.", "At a charge of −2 the defect can capture an electron from the conduction-band bottom, which frees 2.10 eV. The atoms then move, by 1.2 amu^½ Å in mass-weighted distance, and give 0.52 eV to phonons, so the emission peaks at 1.58 eV. Of that relaxation, 0.22 eV is the correction for the cell's size, mostly for the ions' polarisation beyond it. The motion and its forces are only those within the cell. By the forces that set off that motion, the phonons' mean energy is 73 meV, and so the Huang–Rhys factor is 7.2. That makes the band 0.46 eV wide at half its height in the cold, and 0.49 eV at 300 K. The two states' parabolas cross 1.2 eV up, which is the classical barrier to capture without light. Any error in HSE06's gap passes into these energies. Stiff modes rule the phonons' mean energy, so the Huang–Rhys factor is a lower bound. The electron is taken from its band's edge, though by this method it first traps itself in this crystal, by 1.14 eV, which would lower the zero-phonon line by as much. In our tests in GaN, this method's emission peaks were 0.15 to 0.9 eV too low.", "With the Fermi level at the conduction-band bottom, Ir on Y's site and a distant vacancy of Ir together cost 6.2 eV less, so there this vacancy may turn into such a pair.", "These numbers aren't settled, and are only for information. With the Fermi level at the valence-band top, the formation energy came out at 1.99 eV or less at a charge of 0. A bound isn't a run's energy, but that of the next charge with a weakly bound carrier added.", "O₂ is taken as no richer than at 1000 K and 1 bar, and all else is at 0 K. With the Fermi level less than 2.11 eV below the conduction-band bottom its energy is below zero, so it would form until it had pushed the Fermi level back. No growth is in equilibrium with so unstable a crystal. Its own atoms' chemical potentials are on average 0.08 eV higher than those that are used, and one element's may be many times that, which would shift the formation energies, but not the levels.", "The size correction reaches 2.1 eV, so the energy at a charge of −3 is less sure. Each charge's spin was chosen at a k-point that splits degenerate levels, and in PBEsol unless another came close there, so a higher one may be the true one. In such a compound of Ir, HSE06's gap may be too wide as well as too narrow, and the levels' depths err with it. The edges' error also passes into the formation energies of charged states, and of those with a shallow or localised carrier."]}, "run_times": {"this_property": ["Our DFT code, r²SCAN single point (20 atoms, 54 k-points): 11 s on 4 vCPUs (Intel Xeon 6975P-C).", "Our DFT code, HSE06 single point with band energies (20 atoms, 54 k-points, bands at 1 k-point): 72 s on 16 vCPUs (AMD EPYC).", "Our DFT code, r²SCAN single point with band energies (20 atoms, 81 k-points, bands at 4 k-points): 7 s on 4 vCPUs (AMD EPYC).", "Our DFT code, r²SCAN DFPT Γ-point phonons, permittivity and Born charges with their ground state (20 atoms, 54 k-points, further k-points of its own for the field's response): 2.7 min on 4 vCPUs (Intel Xeon 6975P-C).", "pydefect, finite-size charge corrections, 46 runs: 2 to 4 s each on 4 vCPUs, summing to 1.8 min.", "Its runs, timed or not, include those on the perfect crystal, and any on an element, but not those behind its hull of competing phases."]}}